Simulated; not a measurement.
{"formula": "HgZnS2", "space_group": "Cm", "property": "quasiparticle band gap", "method": {"name": "G₀W₀ from r²SCAN, without phonons or spin–orbit coupling, but for the values that name the coupling", "program": "dft", "known_error": "In our tests on 16 semiconductors with heavy atoms, none an oxide, G₀W₀ from r²SCAN missed the measured band gap by 0.2 eV on average without spin–orbit coupling, and by 0.13 with it."}, "notes": ["For the gap with spin–orbit coupling, each band edge is moved as the coupling moves it in r²SCAN.", "The DFT code gives the quasiparticle levels, and our own scripts extrapolate them in plane waves and k-points and interpolate them onto a denser mesh of k-points."], "values": {"band_gap_eV": 1.61, "gap_type": "direct", "valence_top_at": "Γ", "conduction_bottom_at": "Γ", "least_direct_gap_eV": 1.61, "numerical_error_eV": 0.08, "quasiparticle_weight_at_valence_top": 0.75, "quasiparticle_weight_at_conduction_bottom": 0.78, "gap_between_the_same_states_in_r²SCAN_eV": 0.9, "gap_between_the_same_states_with_bare_exchange_eV": 7.1, "band_gap_with_spin_orbit_eV": 1.6, "least_direct_gap_with_spin_orbit_eV": 1.6}, "structure": {"cell": {"a": 13.21, "b": 3.96, "c": 6.98, "beta": 99.4}, "sites": [["Hg", "2a", 0, 0, 0], ["Hg", "2a", 0.2428, 0, 0.7271], ["Zn", "2a", 0.4916, 0, 0.4785], ["Zn", "2a", 0.7483, 0, 0.2392], ["S", "2a", 0.1968, 0, 0.0686], ["S", "2a", 0.4386, 0, 0.7799], ["S", "2a", 0.6703, 0, 0.5165], ["S", "2a", 0.9279, 0, 0.317]], "relaxed_in": "r²SCAN", "starting_structure": "a calculated one from the Alexandria database"}, "ground_state": {"method": "r²SCAN", "program": "dft", "energy_above_hull_meV_per_atom": 29, "band_gap_eV": 0.9, "band_gap_with_spin_orbit_eV": 0.89, "magnetic_order": "none"}, "notes_on_the_results": {"notes": ["On 72 k-points, with the screening and the empty bands cut off at 100 eV, G₀W₀'s gap is an unconverged 1.45 eV. Extrapolating the mesh, from 30 and 72 points, changes that by +0.06 eV. Extrapolating the basis, by runs with harder PAW files and cutoffs of up to 260 eV on a coarser mesh, and by a remainder that is fitted to higher cutoffs in small cells, changes it by +0.10 eV. The numerical error is about ±0.08 eV, mostly from the basis.", "Spin–orbit coupling changes r²SCAN's gap by under 0.02 eV."]}, "run_times": {"this_property": ["G₀W₀@r²SCAN quasiparticle energies with their ground state, 4 runs (8 atoms): from 10 s (4 k-points, 453 bands, 100 eV screening cutoff) to 47 s (30 k-points, 453 bands, 100 eV screening cutoff) on 4 vCPUs (AMD EPYC), summing to 95 s.", "G₀W₀@r²SCAN quasiparticle energies with their ground state, 2 runs (8 atoms): 20 s (4 k-points, 1,767 bands, 260 eV screening cutoff) and 36 s (72 k-points, 453 bands, 100 eV screening cutoff) on 16 vCPUs (AMD EPYC).", "r²SCAN single point with band energies, 2 runs (8 atoms, 128 k-points): 10 s (bands at 1 k-point) and 15 s (bands at 24 k-points) on 4 vCPUs (AMD EPYC).", "r²SCAN+SOC single point with band energies (8 atoms, 80 k-points, with a search for the band edges over many further k-points): 14 s on 16 vCPUs (AMD EPYC).", "Together these used 27 vCPU-minutes."]}}